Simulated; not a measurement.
{"formula": "Ru2I3Br3", "space_group": "Pm", "property": "orbital make-up of the electronic states", "method": {"name": "r²SCAN+rVV10, with Löwdin's projections of the states", "program": "our DFT code", "known_error": "In our tests on 61 crystals, our DFT code and VASP agreed within 0.05 eV on a centre and 1 point on a share nine times in ten, but another choice of orbitals often changes a share by 10 to 60% of itself, and typically moves a centre by 0.1 eV, or by 0.3 for an early metal's d and 0.7 for a metal's p."}, "notes": ["Our DFT code projects the states on free atoms' orbitals, made orthogonal by Löwdin's method, and our own script averages over energy, so counts and shares are approximate.", "A shell's centre is the mean energy of the middle 80% of its filled states, over all its element's atoms, and its marks are the means around their 10% and 90% points. Its count includes its share of the bonds, so a formally empty shell has one too.", "Energies are from the Fermi level, and states are counted down to −12 eV, or −17 for I 5p and Br 4p. A shell may have gaps between its marks, so its centre is a mean and needn't be a level. Weight in a distant band can pull a mark far out, and the centre too.", "Densities of states are of both spins, and are converged to about 5%, except beside narrow peaks and in dips. Those at the Fermi level are averaged over about 0.1 eV, so beside a steep edge they take in its tail.", "The rest of the states lies in shells that aren't named, such as most elements' outer s, or in no orbital, as between the atoms. Most metals' empty p shells aren't projected on, so their neighbours' counts and shares take in part of that weight.", "These states are calculated without spin–orbit coupling, which would split Br 4p and I 5p."], "caution": "Some of these results are doubtful; see the notes after them.", "structure": {"cell": {"a": 6.656, "b": 6.01, "c": 6.795, "beta": 118.68}, "sites": [["Ru", "2c", 0, 0.2755, 0], ["I", "1a", 0.0133, 0, 0.6938], ["I", "1a", 0.3177, 0, 0.3097], ["I", "1b", 0.6612, 0.5, 0.675], ["Br", "1a", 0.7128, 0, 0.0067], ["Br", "1b", 0.3099, 0.5, 0.9981], ["Br", "1b", 0.9828, 0.5, 0.3014]], "relaxed_in": "r²SCAN+rVV10", "starting_structure": "a calculated one from the Open Quantum Materials Database"}, "values": {"filled_shells": {"Ru 4d": {"electrons_per_atom": 7.0, "centre_eV": -2.38, "lower_mark_eV": -4.9, "upper_mark_eV": -0.3}, "I 5p": {"electrons_per_atom": 5.0, "centre_eV": -2.66, "lower_mark_eV": -4.8, "upper_mark_eV": -0.7}, "Br 4p": {"electrons_per_atom": 5.2, "centre_eV": -3.41, "lower_mark_eV": -5.2, "upper_mark_eV": -1.0}}, "states_at_the_fermi_level_per_eV_per_atom": 0.18, "mean_states_per_eV_per_atom_in_ranges_from_the_fermi_level": {"−1.5 to 0 eV": 1.08, "−0.3 to 0 eV": 1.06, "0 to 0.3 eV": 0.097, "0 to 1.5 eV": 0.33}, "shares_at_the_fermi_level_percent": {"Ru 4d": 53, "I 5p": 30, "Br 4p": 16, "the rest": 1}, "states_at_the_fermi_level_per_eV_per_atom_of_its_element": {"Ru 4d": 0.37, "I 5p": 0.14, "Br 4p": 0.077}}, "ground_state": {"method": "r²SCAN+rVV10", "program": "our DFT code", "energy_above_hull_meV_per_atom": 6, "magnetic_order": "none"}, "notes_on_the_results": {"notes": ["Averaged over about 0.1 eV, the curve that gives the ranges' means has 0.513 at its own Fermi level, so the figures at the Fermi level depend much on how the states are smeared and sampled.", "Within 1.5 eV of the Fermi level the density of states, per eV and atom and averaged over about 0.1 eV, is highest (1.53) at −0.80 eV. It stays above half of that from −1.88 to −0.03 eV, which reaches beyond those 1.5 eV. Within 1.5 eV of the Fermi level it is lowest (0.016) at +0.90 eV.", "The remaining notes are on the crystal's structure and ground state.", "The ground state's bands, in r²SCAN+rVV10, touch or overlap only slightly, and that functional can close a real gap."]}, "run_times": {"this_property": ["Our DFT code, r²SCAN+rVV10 single point with density of states (8 atoms, 6×6×6 k-mesh, 11×11×11 k-mesh for the density of states): 93 s on 16 vCPUs (Intel Xeon)."]}}